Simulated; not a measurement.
{"step": "TiI2* → TiI* + I*", "face": "Ti₅Si₃(0001)", "about": "Part of a network of reactions for the thermal atomic layer deposition of Ti5Si3 on itself. The slab was cut from the crystal at rev-vdW-DF2's lattice (a = 7.444, c = 5.105 Å), and is 7.7 Å thick, with its lowest 53% of atoms held and Si and Ti outermost. In rev-vdW-DF2 it had the lowest surface energy of 13 endings of 3 low-index faces that aren't polar, each in its smallest cell, at chemical potentials midway between those of the film's equilibria with its two neighbouring solids. It's a magnet in rev-vdW-DF2, with up to 0.3 μB on an atom, and the learned potentials that proposed its structures take no spin. In rev-vdW-DF2's tests of this slab with Cl, CO and an adatom, a finer k-mesh than the energies' moved an energy of adsorption by up to 0.005 eV (0.2%), and more held layers by 0.08 eV (3.8%), where the percentages are of those energies' mean size. The moments lie in the slab's held underside, and the calculated crystal has none. They vary by a few μB a cell with the method and the k-mesh, at little cost in energy. r²SCAN+rVV10 would make the clean slab a stronger magnet, and 10 meV an atom lower than without spin, but that state isn't used.", "method": "Plane-wave PAW DFT in our DFT code. rev-vdW-DF2 made the structures and vibrations, from starts that learned potentials proposed, and r²SCAN+rVV10, optB88-vdW and RPBE are single points on those structures. optB88-vdW is close kin to rev-vdW-DF2, so their agreement shows little, and RPBE has no dispersion, so it binds large fragments too weakly. A star marks what is adsorbed. Each fragment is alone in its cell on a clean face, where a film that grows is crowded and rough. Energies are electronic, with no zero-point energy unless they say so. The slab is Ti54Si36, with its lowest 48 atoms held, in a cell of 1.44 nm² by 25 Å, with a dipole correction. Its k-mesh is 2×2 shifted for structures and 3×3 shifted for energies, which are extrapolated from a Gaussian smearing of 0.2 eV. Each energy had a search for lower electronic states. rev-vdW-DF2's also tested for a magnet, and the other methods have spin only where it found one. Wavenumbers are with the slab held still, so by the reduced mass the stretch of a bond to one of its atoms is too low, by up to about half where that atom is much the lighter. Reactants and products are each at their lowest found, and apart, from runs that aren't among those timed here. Atoms count as bonded within 1.22 times the sum of their covalent radii plus 0.1 Å, and hollows of different stacking aren't told apart.", "search": "The learned potential PET-MAD began 18 scans and 40 guesses with the bonds half made, and refined the lowest, which it also tried at 24 other places. Another learned potential climbed from 32 copies of the lowest tops. DFT tried 1 of the lowest paths, and a lower one may exist. Moves between sites and conformers are taken to be faster than the step. One calculator jumped between all these structures, which is the likely cause of any warning on its trajectory's energy.", "known_errors": ["Against 15 barriers of small molecules on Ru, Rh, Ir and NiAl, derived from measurements (three are those of functionals that match molecular beams, one of them RPBE), the mean absolute error was 0.41 eV (46% of the mean size) in rev-vdW-DF2, 0.50 (55%) in r²SCAN+rVV10, 0.35 (39%) in optB88-vdW and 0.16 (18%) in RPBE. On average rev-vdW-DF2 put the 7 from the gas 0.56 eV (77%) too low, the 5 splittings on the surface 0.29 eV (31%) too low and the 3 recombinations 0.28 eV (22%) too high. In rev-vdW-DF2, 29 differences between them of over 0.2 eV (0.87 on average) were 58% off, and 86% had the right sign. So rev-vdW-DF2 missed our pass mark (0.2 eV and 25%, with differences under 50% off and 85% right in sign). RPBE met it. Trends between faces are barely tested. No measured case had a halogen, a precursor or a large ligand, or was on Mo or a silicide.", "In all 26 whole reactions that were checked against tabulated enthalpies (of metal halides, carbonyls and RuO₄), all four methods put the way from the gaseous precursor to the film too far uphill, by a mean 1.6 to 1.9 eV a molecule (47% to 57% of the mean size). Their spread doesn't show this error, and how it's shared among the steps is unknown.", "A random 162 steps were searched again on PET-MAD alone, about three times as hard and from another seed. In rev-vdW-DF2 its top was over 0.1 eV lower (about 14% of a typical barrier) in 24, and that much higher in 11. Only 10 of the lower ones were converged saddles that lead to the products, and those were at most 0.5 eV lower.", "As a test of the program alone, VASP made r²SCAN+rVV10 single points on the same structures for 1099 steps of smaller fragments without spin. Its barriers differed from our DFT code's by a mean 0.004 eV (0.6% of their mean size), and by at most 0.03."], "outcome": "The top is a saddle that was converged on DFT's forces, with a negative curvature along its mode. DFT relaxations from its two sides gave the structures before and after it. Those could stop at 0.05 eV/Å, so either may be a shelf and no true minimum.", "top_above_the_reactants_eV": {"rev-vdW-DF2": 0.05, "r²SCAN+rVV10": 0.06, "optB88-vdW": 0.05, "RPBE": 0.08, "range": "0.03 eV, of values near zero (0.01 eV without RPBE)"}, "reaction_energy_eV": {"rev-vdW-DF2": -0.55, "r²SCAN+rVV10": -0.57, "optB88-vdW": -0.5, "RPBE": -0.43, "range": "0.14 eV, 27% of their mean size (0.07 eV without RPBE)", "signs": "agree"}, "rates": {"about": "By transition-state theory, at kT/h over the highest in free energy of the top and the two sides, with no tunnelling, diffusion or count of equivalent paths. Where two fragments meet, a constant is per site, and is to be multiplied by both coverages. The adsorbate's atoms vibrate harmonically on a rigid slab, with imaginary modes and those under 50 cm⁻¹ raised to that, which understates the entropy of what is loosely bound.", "°C": [200, 300, 400], "forward": {"rev-vdW-DF2_zero_point_change_to_the_top_eV": 0.0, "rev-vdW-DF2_prefactor_over_the_top_at_300_°C_per_s": "1.6e+12", "log10_rate_constant_per_s": {"rev-vdW-DF2": [11.7, 11.8, 11.9], "r²SCAN+rVV10": [11.6, 11.7, 11.8], "optB88-vdW": [11.7, 11.8, 11.9], "RPBE": [11.4, 11.6, 11.7], "range": [0.3, 0.2, 0.2], "range_without_RPBE": [0.1, 0.1, 0.1]}}, "backward": {"rev-vdW-DF2_zero_point_change_to_the_top_eV": -0.01, "rev-vdW-DF2_prefactor_over_the_top_at_300_°C_per_s": "3.0e+12", "log10_rate_constant_per_s": {"rev-vdW-DF2": [6.2, 7.3, 8.1], "r²SCAN+rVV10": [5.9, 7.0, 7.9], "optB88-vdW": [6.6, 7.7, 8.4], "RPBE": [7.1, 8.1, 8.7], "range": [1.2, 1.1, 0.8], "range_without_RPBE": [0.7, 0.7, 0.5]}}}, "in_rev-vdW-DF2": {"apart": {"TiI2*": "Ti to 3 Si and 4 Ti; I to 1 Ti (×2)", "TiI*": "Ti to 3 Si and 4 Ti; I to 1 Ti", "I*": "I to 3 Ti"}, "along_the_path": {"before": {"eV_against_the_top_on_the_structures_mesh": -0.05, "parting_Ti1–I2_Å": 2.8, "bonded": "Ti to 3 Si and 4 Ti; I to 1 Ti (×2)"}, "top": {"eV_against_the_top_on_the_structures_mesh": 0.0, "parting_Ti1–I2_Å": 2.92, "bonded": "Ti to 3 Si and 4 Ti; I to 1 Ti (×2)"}, "after": {"eV_against_the_top_on_the_structures_mesh": -0.59, "parting_Ti1–I2_Å": 4.37, "bonded": "Ti to 3 Si and 4 Ti; I to 3 Ti; I to 1 Ti"}}, "at_the_top": {"bonds_to_the_slab_Å": {"Ti1–Ti(s)": [2.59, 3.05, 3.12, 3.35], "Ti1–Si(s)": [2.62, 2.68, 2.72], "I2–Ti(s)": [2.81], "I3–Ti(s)": [2.81]}, "own_bonds_Å": {"Ti1–I2": 2.92, "Ti1–I3": 2.81}, "bader_charge_e": -0.02, "bader_charges_e": {"Ti1": 1.11, "I2": -0.56, "I3": -0.56}, "work_function_eV": {"clean": 4.54, "with_it": 4.58}, "d_band_centre_of_the_bonded_atoms_when_clean_eV": 1.02, "moment_of_the_cell_μB": {"clean": 2.07, "with_it": 4.62}, "largest_move_of_a_slab_atom_Å": 0.26, "wavenumbers_cm-1": "15i 33 50 65 97 101 160 186 225", "structure_Å": "Ti1 0.00 0.00 1.31; I2 -1.00 -2.43 2.57; I3 -1.71 1.68 2.78; Ti(s) 0.21 0.02 -1.28; Ti(s) -2.00 1.90 0.00; Ti(s) 2.83 0.98 -0.19; Ti(s) -0.37 -2.73 -0.15; Si(s) -2.00 -0.70 -0.24; Si(s) 0.54 2.29 -0.05; Si(s) 1.95 -1.38 0.10"}}, "doubts": ["Some of these results are doubtful; see the notes after them."], "notes_on_the_results": {"doubts": ["TiI2* has no spin in r²SCAN+rVV10, which would make the slab a stronger magnet. Its energy includes rev-vdW-DF2's change with spin less the clean slab's, of -0.06 eV.", "TiI* has no spin in r²SCAN+rVV10, which would make the slab a stronger magnet. Its energy includes rev-vdW-DF2's change with spin less the clean slab's, of -0.07 eV.", "I* has no spin in r²SCAN+rVV10, which would make the slab a stronger magnet. Its energy includes rev-vdW-DF2's change with spin less the clean slab's, of -0.03 eV.", "I* had the program's warning on its electronic state: unconfirmed state.", "The top has no spin in r²SCAN+rVV10, which would make the slab a stronger magnet. Its energy includes rev-vdW-DF2's change with spin less the clean slab's, of -0.08 eV."]}, "run_times": ["a search for a fragment's poses with the learned potential PET-MAD (93 atoms): 503 s on 16 vCPUs (AMD EPYC).", "a search for a step's saddles with the learned potential PET-MAD (93 atoms): 1,042 s on 16 vCPUs (Intel Xeon).", "rev-vdW-DF2 search for a saddle and its ends in our DFT code, with the learned potential PET-MAD choosing the steps (93 atoms): 1,144 s on 16 vCPUs (AMD EPYC).", "rev-vdW-DF2 relaxation of a slab in our DFT code (90 atoms): 360 s on 16 vCPUs (AMD EPYC).", "rev-vdW-DF2 single point on a slab in our DFT code, with a search for lower electronic states, 5 runs (90 to 93 atoms): 38 to 9,352 s each on 16 vCPUs (AMD EPYC, Intel Xeon).", "r²SCAN+rVV10 single point on a slab in our DFT code, with a search for lower electronic states, 2 runs (90 to 93 atoms): 334 to 539 s each on 16 vCPUs (Intel Xeon).", "optB88-vdW single point on a slab in our DFT code, with a search for lower electronic states, 2 runs (90 to 93 atoms): 655 to 889 s each on 16 vCPUs (AMD EPYC).", "RPBE single point on a slab in our DFT code, with a search for lower electronic states, 2 runs (90 to 93 atoms): 824 to 1,175 s each on 16 vCPUs (AMD EPYC, Intel Xeon).", "searches for saddles and their ends with a learned potential, and not DFT (93 atoms): 21 s on one shared H100.", "rev-vdW-DF2 force constants of an adsorbate by finite differences in our DFT code (93 atoms): 1,385 s on 16 vCPUs (Intel Xeon)."]}